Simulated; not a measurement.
{"formula": "CoFe2Se4", "space_group": "C2/m", "property": "dilute substitutional solute", "of": {"solute": "Pd"}, "method": {"name": "r²SCAN supercell, relaxed in a fixed cell and corrected for its strain", "program": "dft", "known_error": "In pure non-magnetic metals, plain r²SCAN missed 22 measured heats of solution by 0.13 eV on average and up to 0.5, 32 changes of volume by 0.6 Å³ and up to 3.8, with transition metals' the worst, and 18 bindings with a vacancy by 0.07 eV and up to 0.2, and all three heats at saturation were 0.3 to 0.7 eV too high; no compound was checked; no magnet was checked in this functional."}, "notes": ["One atom of Pd took the place of one of Co or Fe or Se in an antiferromagnetic supercell of 56 atoms that repeats every 10.5 Å, and the atoms were relaxed in the fixed cell. Each of four unlike sites was calculated.", "An element's sites are numbered in the order in which the structure lists them.", "The remaining notes are on the crystal's structure and ground state.", "Without a U, r²SCAN can turn an insulating sulfide or selenide with moments into a metal, as r²SCAN did GaV₄S₈ in our tests, though most such metals had no gap in HSE06 either.", "r²SCAN can give a metal moments that are too large, or that the real one lacks, and can choose the wrong order."], "caution": "The crystal's structure or ground state is in some doubt; see the notes after the results.", "structure": {"cell": {"a": 14.817, "b": 3.375, "c": 7.089, "beta": 129.01}, "sites": [["Co", "2a", 0, 0, 0], ["Fe", "4i", 0.2281, 0, 0.3084], ["Se", "4i", 0.1222, 0, 0.4727], ["Se", "4i", 0.3797, 0, 0.0141]], "relaxed_in": "r²SCAN", "starting_structure": "a calculated one from the Materials Project"}, "values": {"replaces": "Co", "heat_of_solution_from_its_element_eV": -0.33, "chemical_potential_of_the_replaced_atom_for_that_heat_from_its_element_eV": -0.36, "heat_of_solution_at_saturation_eV": 0.12, "change_of_volume_Å3_per_solute_atom": 5.5, "solute_moment_μB": 0.1}, "ground_state": {"method": "r²SCAN", "program": "dft", "energy_above_hull_meV_per_atom": 99, "magnetic_order": "antiferromagnetic"}, "notes_on_the_results": {"notes": ["Its heat of solution on Co is −0.33 eV, counted from fcc Pd (space group Fm-3m, ferromagnetic in r²SCAN, unlike the real metal; the moments lower that metal by about 10 meV per Pd atom), so dissolving it gives off heat. By these energies the host lies above a mixture of other phases, and so can't grow in equilibrium. The conditions that those would set stand in for its growth, with a chemical potential, counted from the element at 0 K, of −0.36 eV for Co. The heat would be −0.21 eV on Fe, 1.06 eV on Se1 and 1.15 eV on Se2. At saturation the heat on Co is 0.12 eV, with chemical potentials, counted from the elements at 0 K, of −0.46 eV for Pd and −0.36 eV for Co, in equilibrium with solid Co₃Se₄ from the Materials Project, solid CoSe₂ from the Materials Project and solid PdSe from the Materials Project. The higher the heat at saturation, the less dissolves. The host lies 99 meV per atom above its competing phases of other formulas, and is taken as level with them for the chemical potentials, which is a convention: setting them by the host and some of those phases could move a heat by many times that much.", "With the Pd on Co, relaxing moves the nearest atoms: 6 Se by 0.06 Å outwards; 2 Fe by 0.12 Å outwards. The Pd stays on the site, and as nearest neighbours has 6 Se at 2.55 to 2.68 Å and 2 Fe at 2.75 Å. By the cell's stress and the host's bulk modulus, each atom of Pd would swell the crystal by 5.5 Å³, or 28% of a mean atom's volume. The Pd has a moment of 0.13 μB. A real solute's may fluctuate or be screened, which this calculation can't show, and its size and heat depend on it. The cell has a net moment of 1.66 μB, against the solute's.", "On Fe the Pd would change the volume by +1.0 Å³, has next to no moment, and has 5 Se at 2.45 to 2.75 Å and 1 Co at 2.76 Å. On Se1 it would change the volume by +3.0 Å³, has a moment of 0.15 μB, and has 3 Fe at 2.59 to 2.78 Å, 2 Se at 2.60 to 2.72 Å and 1 Co at 2.75 Å. On Se2 it would change the volume by −0.1 Å³, has next to no moment, and has 2 Fe at 2.62 to 2.68 Å, 1 Se at 2.64 Å and 2 Co at 2.67 Å.", "No site between the atoms was calculated. Each cell was relaxed again after the Pd had been pushed 0.3 Å off its place, so that no symmetry could hold it. That gained no more than 0.02 eV. A lower form may still have been missed. Zero-point motion and the entropy of vibrations are left out.", "The remaining notes are on the crystal's structure and ground state.", "The crystal's relaxation moved far from the starting structure.", "Another structure of this formula, one from the Materials Project in space group Cm, lies 8 meV per atom below the crystal.", "In its magnetic order, a distortion strains the crystal by up to 0.3% and shifts atoms by up to 0.03 Å, which is averaged out in the structure that is given."]}, "run_times": {"this_property": ["Choice of a supercell: 2 s on 16 vCPUs (AMD EPYC).", "r²SCAN single point, 15 runs (spin-polarised): from 82 s (56 atoms, 18 k-points) to 17 min (56 atoms, 150 k-points) on 16 vCPUs, summing to 77 min.", "r²SCAN relaxation in a fixed cell, 12 runs (56 atoms, 18 k-points, spin-polarised): from 72 s (5 steps) to 16 min (13 steps) on 16 vCPUs, summing to 59 min.", "Together these used 36 vCPU-hours.", "Its runs, timed or not, include those on the perfect crystal, but not any shared ones behind its elements' energies and its competing phases."]}}